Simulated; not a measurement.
{"formula": "Er3Pd7P4", "space_group": "C2/m", "property": "relaxed structure and formation energy", "method": {"name": "r²SCAN", "program": "our DFT code", "known_error": "On compounds of trivalent lanthanides with 4f in the core in our tests, it missed measured volumes by 1.5% and five formation enthalpies by 0.1 eV per atom on average. Its competing phases and elements may have used any of our builds. Put on one zero, their energies agreed within 0.13 meV per atom in nine of ten, but about one magnetic run in fifty ended in another state."}, "notes": ["A learned potential took the relaxation's first steps, and DFT finished it. No distortion of lower symmetry was looked for, except any that an order of spins or orbitals brings, so the crystal may be unstable against one.", "The hull is built from a list of measured and predicted phases of these elements, in the same method. Most of those were relaxed by a learned potential and then loosely by DFT, which in a few left the potential's cell as it was.", "The states at the Fermi level are averaged over about 0.1 eV.", "A label such as Er1 counts that element's sites, in the structure's order.", "Our list of phases has no other structure of this formula, so none was compared.", "Er is calculated as trivalent, with its 4f electrons held in the core, so their moment and levels are left out. Its PAW file is pslibrary's, regenerated with an added f projector that was set by agreement with VASP.", "Holding 4f in the core leaves false steps in formation energy from one lanthanide to the next. The energy above the hull mostly cancels these steps. A frozen 4f shell overstates the lanthanides' contraction."], "values": {"formation_energy_eV_per_atom": -1.077, "energy_above_hull_meV_per_atom": 7, "band_gap_eV": 0.0, "states_at_fermi_level_per_eV_per_atom": 0.55, "unenhanced_sommerfeld_coefficient_mJ_per_K2_per_mol_of_atoms": 1.3, "density_g_per_cm3": 9.96, "volume_Å3_per_atom": 16.33, "magnetic_order_without_4f_moments": "none", "dimensions_of_bonding": 3, "is_polar": false, "nearest_neighbours_Å": {"Pd–P": 2.42, "Er–P": 2.91}, "neighbours": {"Er1": "6 P (2 at 2.93 and 4 at 2.94 Å) and 10 Pd (2 at 3.20, 4 at 3.25 and 4 at 3.45 Å) [ErP₆ octahedron, angles 85 to 95°]", "Er2": "4 P (2 at 2.91 and 2 at 2.96 Å) and 10 Pd at 2.93 to 3.17 Å [2 more P at 3.78 to 3.86 Å]", "Pd1": "2 P at 2.42 Å (180° apart), 6 Pd (4 at 2.88 and 2 at 3.05 Å) and 4 Er at 2.98 Å", "Pd2": "3 P (2 at 2.49 and 1 at 2.64 Å), 5 Pd (2 at 2.79, 2 at 2.84 and 1 at 3.05 Å) and 4 Er (1 at 2.93, 2 at 3.02 and 1 at 3.20 Å)", "Pd3": "4 P (1 at 2.43, 1 at 2.48 and 2 at 2.56 Å), 3 Pd (1 at 2.78 and 2 at 2.84 Å) and 5 Er (2 at 3.00, 1 at 3.17 and 2 at 3.45 Å) [PdP₄ tetrahedron, angles 102 to 112°]", "Pd4": "3 P (2 at 2.45 and 1 at 2.46 Å), 5 Pd (1 at 2.78, 2 at 2.79 and 2 at 2.88 Å) and 4 Er (1 at 3.00, 1 at 3.12 and 2 at 3.25 Å)", "P1": "6 Pd at 2.42 to 2.56 Å and 3 Er (1 at 2.93 and 2 at 2.96 Å)", "P2": "5 Pd at 2.43 to 2.64 Å and 4 Er (2 at 2.91 and 2 at 2.94 Å)"}, "shortest_distances_of_other_pairs_Å": {"Er–Er": 3.96}, "lowest_mixture_of_other_formulas": [{"formula": "Er3Pd20P6", "space_group": "Fm-3m", "share_of_atoms": 0.691, "formation_energy_eV_per_atom": -0.779, "structure_is_from": "the Materials Project"}, {"formula": "ErP", "space_group": "Fm-3m", "share_of_atoms": 0.238, "formation_energy_eV_per_atom": -1.871, "structure_is_from": "the Materials Project"}, {"formula": "ErPdP", "space_group": "Pnma", "share_of_atoms": 0.071, "formation_energy_eV_per_atom": -1.404, "structure_is_from": "the Materials Project"}], "energy_above_that_mixture_meV_per_atom": 7}, "structure": {"cell": {"a": 15.222, "b": 3.962, "c": 9.322, "beta": 125.59}, "sites": [["Er", "2a", 0, 0, 0], ["Er", "4i", 0.3199, 0, 0.3242], ["Pd", "2c", 0, 0, 0.5], ["Pd", "4i", 0.1679, 0, 0.4206], ["Pd", "4i", 0.3044, 0, 0.9696], ["Pd", "4i", 0.4902, 0, 0.7149], ["P", "4i", 0.106, 0, 0.8193], ["P", "4i", 0.3416, 0, 0.7493]], "relaxed_in": "r²SCAN", "before_relaxation": {"source": "a calculated one from the Materials Project", "space_group": "C2/m", "cell": {"a": 15.222, "b": 3.967, "c": 9.332, "beta": 125.55}, "sites": [["Er", "2a", 0, 0, 0], ["Er", "4i", 0.3198, 0, 0.3242], ["Pd", "2c", 0, 0, 0.5], ["Pd", "4i", 0.1679, 0, 0.421], ["Pd", "4i", 0.3041, 0, 0.9689], ["Pd", "4i", 0.4902, 0, 0.7154], ["P", "4i", 0.106, 0, 0.8188], ["P", "4i", 0.3415, 0, 0.749]]}}, "notes_on_the_results": {"notes": ["Through its 6 P, Er1 shares edges with 4 Er and 10 Pd, and corners with 8 Er (Er–P–Er 138 to 147°) and 12 Pd. Through its 4 P, Er2 shares edges with 3 Er and 5 Pd, and corners with 4 Er (Er–P–Er 138 to 147°) and 12 Pd. Through its 2 to 4 P, each Pd shares edges with 0 to 5 Er and 0 to 3 Pd, and corners with 3 to 8 Er and 8 to 13 Pd (Pd–P–Pd 69 to 151°).", "The formation energy is relative to hcp Er (taken without spin, though weak 5d moments would lower that metal by about 20 meV per atom in r²SCAN with 4f frozen), fcc Pd (ferromagnetic in r²SCAN, unlike the real metal; the moments lower that metal by about 10 meV per Pd atom) and black P (measured enthalpies usually start from red P or else from white P, which lies higher).", "The relaxed crystal is itself among the listed phases, one from the Materials Project, and the Materials Project or the COD lists a sample in its space group.", "No lower state came from starting with parallel or opposed spins."]}, "run_times": {"relaxation_and_ground_state": ["Our DFT code, r²SCAN single point, 2 runs (14 atoms): 12 s (135 k-points, light settings) and 16 s (40 k-points, spin-polarised) on 4 vCPUs (AMD EPYC).", "Our DFT code, r²SCAN single point, 11 runs (14 atoms): from 11 s to 20 s (both of those: 135 k-points, spin-polarised, light settings) on 16 vCPUs (AMD EPYC), summing to 2.6 min.", "Our DFT code, r²SCAN relaxation (14 atoms, 160 k-points, 5 steps): 14 s on 16 vCPUs (AMD EPYC).", "Our DFT code, r²SCAN single point with band energies (14 atoms, 240 k-points, bands at 309 k-points): 32 s on 16 vCPUs (AMD EPYC).", "Together these used 56 vCPU-minutes."]}}